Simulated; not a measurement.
{"formula": "LaMgZn4", "space_group": "P6/mmm", "property": "orbital make-up of the electronic states", "method": {"name": "r²SCAN, with Löwdin's projections of the states", "program": "our DFT code", "known_error": "In our tests on 61 crystals, our DFT code and VASP agreed within 0.05 eV on a centre and 1 point on a share nine times in ten, but another choice of orbitals often changes a share by 10 to 60% of itself, and typically moves a centre by 0.1 eV, or by 0.3 for an early metal's d and 0.7 for a metal's p."}, "notes": ["Our DFT code projects the states on free atoms' orbitals, made orthogonal by Löwdin's method, and our own script averages over energy, so counts and shares are approximate.", "A shell's centre is the mean energy of the middle 80% of its filled states, over all its element's atoms, and its marks are the means around their 10% and 90% points. Its count includes its share of the bonds, so a formally empty shell has one too.", "In our tests against measurement (in arXiv:1505.05245 and arXiv:2007.11150), r²SCAN put the d states of Zn and Cd 1.6 to 3.2 eV too high.", "Energies are from the Fermi level, and states are counted down to −12 eV, or −17 for La 5d and Zn 3d. A shell may have gaps between its marks, so its centre is a mean and needn't be a level. Weight in a distant band can pull a mark far out, and the centre too.", "Densities of states are of both spins, and are converged to about 5%, except beside narrow peaks and in dips. Those at the Fermi level are averaged over about 0.1 eV, so beside a steep edge they take in its tail.", "The d shell of La is wide enough to take in part of the neighbours' states, so its weight in the filled states and at the Fermi level can be too high.", "The f shell of La is empty in the free atom, so its count is mixed in from other states, and its weight in the filled states and at the Fermi level depends much on the projection."], "caution": "Some of these results are doubtful; see the notes after them.", "structure": {"cell": {"a": 4.344, "c": 7.278}, "sites": [["La", "1a", 0, 0, 0], ["Mg", "1b", 0, 0, 0.5], ["Zn", "4h", "1/3", "2/3", 0.2992]], "relaxed_in": "r²SCAN", "starting_structure": "a guess, made by putting other elements into another crystal's structure, and relaxing or resizing it with learned potentials"}, "values": {"filled_shells": {"La 5d": {"electrons_per_atom": 2.8, "centre_eV": -1.55, "lower_mark_eV": -5.2, "upper_mark_eV": -0.2}, "La 4f": {"electrons_per_atom": 0.1, "centre_eV": -1.33, "lower_mark_eV": -4.9, "upper_mark_eV": -0.2}, "Zn 3d": {"electrons_per_atom": 10.0, "centre_eV": -7.32, "lower_mark_eV": -7.8, "upper_mark_eV": -6.9}}, "states_at_the_fermi_level_per_eV_per_atom": 0.57, "mean_states_per_eV_per_atom_in_ranges_from_the_fermi_level": {"−1.5 to 0 eV": 0.5, "−0.3 to 0 eV": 0.62, "0 to 0.3 eV": 0.47, "0 to 1.5 eV": 0.35}, "shares_at_the_fermi_level_percent": {"La 5d": 53, "La 4f": 3, "Zn 3d": 1, "the rest": 43}, "states_at_the_fermi_level_per_eV_per_atom_of_its_element": {"La 5d": 1.83, "La 4f": 0.087, "Zn 3d": 0.01}}, "ground_state": {"method": "r²SCAN", "program": "our DFT code", "energy_above_hull_meV_per_atom": 0, "magnetic_order": "none"}, "notes_on_the_results": {"notes": ["Within 1.5 eV of the Fermi level the density of states, per eV and atom and averaged over about 0.1 eV, is highest (0.69) at −0.35 eV. It stays above half of that from −1.38 to +0.47 eV. Within 1.5 eV of the Fermi level it is lowest (0.17) at +1.30 eV.", "The rest of the states lies in shells that aren't named, such as most elements' outer s, or in no orbital, as between the atoms. At the Fermi level it is so large that the named shells are a poor description. Most metals' empty p shells aren't projected on, so their neighbours' counts and shares take in part of that weight."]}, "run_times": {"this_property": ["Our DFT code, r²SCAN single point with density of states (6 atoms, 500 k-points, 2,916-point k-mesh for the density of states): 24 s on 4 vCPUs (AMD EPYC)."]}}